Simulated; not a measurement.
{"formula": "TlPbIn2Br6", "space_group": "R3", "property": "relaxed structure and formation energy", "method": {"name": "r²SCAN+rVV10", "program": "dft"}, "notes": ["A learned potential took the relaxation's first steps, and DFT finished it. No distortion of lower symmetry was looked for, except any that an order of spins or orbitals brings, so the crystal may be unstable against one.", "The values with spin–orbit coupling rest on a further run, with no atom moved and the spins started along c. All the others leave it out. In our tests on four compounds of Pb, formation energies lay 0.12 eV per atom below measured enthalpies on average without the coupling, and 0.03 below with it.", "The hull is built from a list of measured and predicted phases of these elements, in the same method. Most of those were relaxed by a learned potential and then loosely by DFT, which in a few left the potential's cell as it was.", "Without spin–orbit coupling, which lowers free atoms of Tl, Pb, Bi and Po, the cohesive energy is too high.", "A label such as In1 counts that element's sites, in the structure's order.", "The formation energy is relative to hcp Tl, fcc Pb, fcc In and solid Br₂.", "Our list of phases has no other structure of this formula, so none was compared.", "Without a U, r²SCAN+rVV10 can turn an insulating oxide or halide with moments into a metal.", "r²SCAN+rVV10 can give a metal moments that are too large, or that the real one lacks, and can choose the wrong order."], "caution": "Some of these results are doubtful; see the notes after them.", "values": {"formation_energy_eV_per_atom": -0.833, "energy_above_hull_meV_per_atom": 113, "cohesive_energy_eV_per_atom": 2.8, "band_gap_eV": 0.0, "states_at_fermi_level_per_eV_per_atom": null, "unenhanced_sommerfeld_coefficient_mJ_per_K2_per_mol_of_atoms": null, "density_g_per_cm3": 5.11, "volume_Å3_per_atom": 36.44, "magnetic_order": "antiferromagnetic", "kind_of_order_is_decided_in_this_method": true, "net_moment_μB_per_formula_unit": 0.0, "formation_energy_with_spin_orbit_eV_per_atom": -0.785, "band_gap_with_spin_orbit_eV": 0.0, "states_at_fermi_level_with_spin_orbit_per_eV_per_atom": null, "dimensions_of_bonding": 3, "is_polar": true, "nearest_neighbours_Å": {"In–Br": 2.87, "Pb–Br": 3.03, "Tl–Br": 3.26}, "neighbours": {"Tl": "6 Br (3 at 3.26 and 3 at 3.38 Å) [TlBr₆ octahedron, angles 74 to 100°]", "Pb": "6 Br (3 at 3.03 and 3 at 3.05 Å) [PbBr₆ octahedron, angles 83 to 97°]", "In1": "6 Br (3 at 3.10 and 3 at 3.26 Å) [InBr₆ octahedron, angles 78 to 97°]", "In2": "6 Br (3 at 2.87 and 3 at 2.95 Å) [InBr₆ octahedron, angles 87 to 96°]", "Br1": "2 In at 2.95 and 3.10 Å, 1 Pb at 3.03 Å and 1 Tl at 3.38 Å", "Br2": "2 In at 2.87 and 3.26 Å, 1 Pb at 3.05 Å and 1 Tl at 3.26 Å"}, "lowest_mixture_of_other_formulas": [{"formula": "TlPb2Br5", "space_group": "P2_1/c", "share_of_atoms": 0.4, "formation_energy_eV_per_atom": -1.051, "structure_is_from": "the Materials Project"}, {"formula": "In7Br9", "space_group": "Pa-3", "share_of_atoms": 0.333, "formation_energy_eV_per_atom": -0.812, "structure_is_from": "the Materials Project"}, {"formula": "TlInBr3", "space_group": "P-3", "share_of_atoms": 0.25, "formation_energy_eV_per_atom": -0.956, "structure_is_by_analogy": true}, {"formula": "InBr3", "space_group": "C2/m", "share_of_atoms": 0.017, "formation_energy_eV_per_atom": -1.007, "structure_is_from": "the Materials Project"}], "energy_above_that_mixture_meV_per_atom": 113}, "structure": {"cell": {"a": 7.541, "c": 22.195}, "sites": [["Tl", "3a", 0, 0, 0], ["Pb", "3a", 0, 0, 0.4882], ["In", "3a", 0, 0, 0.3011], ["In", "3a", 0, 0, 0.8106], ["Br", "9b", 0.0025, 0.3128, 0.8907], ["Br", "9b", -0.0025, 0.6171, 0.0686]], "relaxed_in": "r²SCAN+rVV10", "before_relaxation": {"source": "a calculated one from the Alexandria database", "space_group": "R3", "cell": {"a": 7.757, "c": 22.219}, "sites": [["Tl", "3a", 0, 0, 0], ["Pb", "3a", 0, 0, 0.4866], ["In", "3a", 0, 0, 0.2964], ["In", "3a", 0, 0, 0.8069], ["Br", "9b", 0.0025, 0.3093, 0.8881], ["Br", "9b", 0.0068, 0.6155, 0.065]]}}, "notes_on_the_results": {"notes": ["Through its 6 Br, Tl shares a face with 1 In, edges with 3 In, and corners with 6 Pb and 3 In. Through its 6 Br, Pb shares a face with 1 In, edges with 3 In, and corners with 6 Tl and 3 In. Through its 6 Br, In1 shares a face with 1 Pb, edges with 3 Tl, and corners with 3 Pb and 6 In (In–Br–In 135 to 145°). Through its 6 Br, In2 shares a face with 1 Tl, edges with 3 Pb, and corners with 3 Tl and 6 In (In–Br–In 135 to 145°).", "In its magnetic order, a distortion strains the crystal by up to 0.8% and shifts atoms by up to 0.05 Å, which is averaged out in the structure that is given.", "It has no gap, as the valence and conduction bands overlap, by at least 0.03 eV.", "With spin–orbit coupling it has no gap, as the valence and conduction bands overlap by at least 0.07 eV. Without it there is none, as they overlap by at least 0.03 eV. The two overlaps come from different k-points, so a change in them needn't all be the coupling's.", "No value is given for the states at the Fermi level or the Sommerfeld coefficient, since the states vary too steeply with energy there for an average to describe them."], "on_the_method": {"known_error": "On compounds with a large volume per atom in our tests, it missed measured formation enthalpies by 0.06 eV per atom and volumes by 1.7% on average. Its competing phases and elements may have used any of our builds. Put on one zero, their energies agreed within 0.13 meV per atom in nine of ten, but about one magnetic run in fifty ended in another state."}}, "run_times": {"relaxation_and_ground_state": ["The learned potential PET-MAD, first guess at the structure, which DFT may not use (10 atoms): 11 s on 4 vCPUs (Intel Xeon).", "r²SCAN+rVV10 single point, 4 runs (10 atoms): from 12 s (4×4×4 k-mesh, light settings) to 28 s (4×4×4 k-mesh, spin-polarised, light settings) on 4 vCPUs (Intel Xeon), summing to 75 s.", "r²SCAN+rVV10 single point, 3 runs (20 atoms, 32 k-points, spin-polarised, light settings): 5 to 23 s each on 16 vCPUs, summing to 36 s.", "r²SCAN+rVV10 relaxation, 6 runs: from 19 s (10 atoms, 320 k-points, 2 steps) to 5.8 min (20 atoms, 75 k-points, spin-polarised, 10 steps) on 16 vCPUs (Intel Xeon), summing to 13 min.", "r²SCAN+rVV10 single point with band energies, 3 runs (20 atoms, 200 k-points, spin-polarised): from 2.1 min (bands at 15 k-points) to 4.5 min (bands at 192 k-points) on 16 vCPUs (Intel Xeon), summing to 8.9 min.", "r²SCAN+rVV10 single point with density of states (20 atoms, 30 k-points, 240-point k-mesh for the density of states, spin-polarised): 63 s on 16 vCPUs (AMD EPYC).", "r²SCAN+rVV10+SOC single point with density of states (20 atoms, 30 k-points, 240-point k-mesh for the density of states): 34 min on 16 vCPUs (Intel Xeon).", "r²SCAN+rVV10+SOC single point with band energies (20 atoms, 30 k-points, bands at 13 k-points): 2.1 min on 16 vCPUs (Intel Xeon).", "Together these used 16 vCPU-hours."]}}